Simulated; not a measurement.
{"formula": "Ti4CON2", "space_group": "P2/m", "property": "relaxed structure and formation energy", "method": {"name": "r²SCAN", "program": "dft", "known_error": "On compounds other than oxides and halides in our tests, it missed measured formation enthalpies by 0.06 eV per atom and volumes by 1.6% on average. Its competing phases and elements may have used any of our builds. Put on one zero, their energies agreed within 0.13 meV per atom in nine of ten, but about one magnetic run in fifty ended in another state."}, "notes": ["A learned potential took the relaxation's first steps, and DFT finished it. No distortion of lower symmetry was looked for, except any that an order of spins or orbitals brings, so the crystal may be unstable against one.", "The hull is built from a list of measured and predicted phases of these elements, in the same method. Most of those were relaxed by a learned potential and then loosely by DFT, which in a few left the potential's cell as it was.", "In our tests the cohesive energies of 22 transition metals missed by 0.4 eV per atom on average, and a compound carries its elements' errors in proportion.", "The states at the Fermi level are averaged over about 0.1 eV.", "A label such as Ti1 counts that element's sites, in the structure's order.", "The formation energy is relative to ω-Ti (lower in r²SCAN than its usual form), graphite, O₂ molecules and N₂ molecules.", "Our list of phases has no other structure of this formula, so none was compared."], "structure": {"cell": {"a": 5.213, "b": 3.011, "c": 5.25, "beta": 109.44}, "sites": [["Ti", "2m", 0.2641, 0, 0.7689], ["Ti", "2n", 0.2546, 0.5, 0.2404], ["C", "1a", 0, 0, 0], ["O", "1f", 0, 0.5, 0.5], ["N", "1e", 0.5, 0.5, 0], ["N", "1g", 0.5, 0, 0.5]], "relaxed_in": "r²SCAN", "before_relaxation": {"source": "a calculated one from the Alexandria database", "space_group": "P2/m", "cell": {"a": 5.239, "b": 3.025, "c": 5.278, "beta": 109.52}, "sites": [["Ti", "2m", 0.2636, 0, 0.7686], ["Ti", "2n", 0.2552, 0.5, 0.2404], ["C", "1a", 0, 0, 0], ["O", "1f", 0, 0.5, 0.5], ["N", "1e", 0.5, 0.5, 0], ["N", "1g", 0.5, 0, 0.5]]}}, "values": {"formation_energy_eV_per_atom": -1.941, "energy_above_hull_meV_per_atom": 17, "cohesive_energy_eV_per_atom": 6.79, "band_gap_eV": 0.0, "states_at_fermi_level_per_eV_per_atom": 0.37, "unenhanced_sommerfeld_coefficient_mJ_per_K2_per_mol_of_atoms": 0.87, "density_g_per_cm3": 5.29, "volume_Å3_per_atom": 9.71, "magnetic_order": "none", "dimensions_of_bonding": 3, "is_polar": false, "nearest_neighbours_Å": {"Ti–N": 2.06, "Ti–C": 2.12, "Ti–O": 2.2}, "neighbours": {"Ti1": "3 N (2 at 2.06 and 1 at 2.16 Å), 1 C at 2.12 Å and 2 O at 2.20 Å [TiN₃CO₂ octahedron, angles 86 to 94°]", "Ti2": "3 N (1 at 2.07 and 2 at 2.14 Å), 2 C at 2.12 Å and 1 O at 2.20 Å [TiN₃C₂O octahedron]", "C": "6 Ti at 2.12 Å", "O": "6 Ti at 2.20 Å", "N1": "6 Ti (4 at 2.06 and 2 at 2.07 Å)", "N2": "6 Ti (4 at 2.14 and 2 at 2.16 Å)"}, "shortest_distances_of_other_pairs_Å": {"Ti–Ti": 2.82}, "lowest_mixture_of_other_formulas": [{"formula": "Ti6C2ON3", "space_group": "C2/m", "share_of_atoms": 0.75, "formation_energy_eV_per_atom": -1.819, "structure_is_from": "Alexandria"}, {"formula": "TiN", "space_group": "Fm-3m", "share_of_atoms": 0.125, "formation_energy_eV_per_atom": -1.943, "structure_is_from": "the Materials Project"}, {"formula": "TiO", "space_group": "P-62m", "share_of_atoms": 0.125, "formation_energy_eV_per_atom": -2.804, "structure_is_from": "the Materials Project"}], "energy_above_that_mixture_meV_per_atom": 17}, "notes_on_the_results": {"notes": ["Through its 1 C, 2 O and 3 N, Ti1 shares edges with 12 Ti, and corners with 6 Ti (Ti–N/C/O–Ti 180°). Through its 2 C, 1 O and 3 N, Ti2 shares edges with 12 Ti, and corners with 6 Ti (Ti–N/C/O–Ti 180°).", "No lower state came from starting with parallel spins."]}, "run_times": {"relaxation_and_ground_state": ["The learned potential PET-MAD, first guess at the structure, which DFT may not use (8 atoms): 15 s on 4 vCPUs (AMD EPYC).", "r²SCAN single point, 4 runs (8 atoms): from 8 s (120 k-points, spin-polarised) to 11 s (384 k-points, spin-polarised, light settings) on 4 vCPUs (AMD EPYC), summing to 37 s.", "r²SCAN single point (8 atoms, 1,024 k-points): 8 s on 16 vCPUs (AMD EPYC).", "r²SCAN relaxation, 2 runs (8 atoms): 10 s (432 k-points, 7 steps) and 16 s (1,024 k-points, 4 steps) on 16 vCPUs (AMD EPYC).", "r²SCAN single point with band energies (8 atoms, 616 k-points, bands at 768 k-points): 9 s on 16 vCPUs (AMD EPYC).", "Together these used 15 vCPU-minutes."]}}